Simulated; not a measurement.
{"formula": "WCo2Ir", "space_group": "Ama2", "property": "altermagnetism and spin splitting", "method": {"name": "r²SCAN", "program": "dft", "known_error": "Its classing of a given order agreed with a second analysis for all 137 antiferromagnets in our tests, so it is as sure as the calculated order and structure."}, "notes": ["The values leave out spin–orbit coupling.", "The remaining notes are on the crystal's structure and ground state.", "r²SCAN puts the magnetic metals Cr, Fe and Co too low in energy beside many of their compounds, so one that has been made can seem unstable, most of all where that element is among its competing phases.", "r²SCAN can give a metal moments that are too large, or that the real one lacks, and can choose the wrong order."], "caution": "The crystal's structure or ground state is in some doubt; see the notes after the results.", "values": {"is_altermagnet": false, "largest_spin_moment_within_a_sphere_μB": 1.36, "best_other_order_less_best_altermagnet_meV_per_magnetic_atom": -58}, "structure": {"cell": {"a": 4.243, "b": 9.183, "c": 5.214}, "sites": [["W", "4b", 0.25, 0.1688, 0], ["Co", "4b", 0.25, 0.1636, 0.4871], ["Co", "4b", 0.25, 0.4188, 0.7442], ["Ir", "4b", 0.25, 0.4132, 0.2357]], "relaxed_in": "r²SCAN", "starting_structure": "a calculated one from the Open Quantum Materials Database"}, "ground_state": {"method": "r²SCAN", "program": "dft", "energy_above_hull_meV_per_atom": 85, "magnetic_order": "antiferromagnetic", "kind_of_order_is_decided_in_this_method": false}, "notes_on_the_results": {"notes": ["In the calculated order, spins are parallel out to 2.59 Å, and opposed in half of the Co1–Co2 pairs at 2.70 Å and in none of the Co1–Co1 pairs at 3.68 Å. An element's sites are numbered as they come in the structure. The real crystal's pattern can be another.", "It isn't an altermagnet, since a translation takes one spin's atoms to the other's, which makes the two spins' bands the same at every k-point. Of the orders that were searched, the best altermagnet lies 58 meV per Co higher. That compares the best order of each sort on the structure and k-points of the search's rougher runs, and so leaves out what each gains by relaxing.", "The remaining notes are on the crystal's structure and ground state.", "Another structure of this formula, one from OQMD in space group Cmcm, lies 35 meV per atom below the crystal.", "The magnetic order is undecided, since the lowest states are too close to rank with confidence.", "In its magnetic order, a distortion strains the crystal by up to 0.3%, which is averaged out in the structure that is given."]}}